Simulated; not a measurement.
{"formula": "Ba3Ge2B6O16", "space_group": "P-1", "property": "refractive index and optical absorption", "method": {"name": "r²SCAN by independent particles, moved to HSE06's gap, without excitons, local fields, phonons or spin–orbit coupling", "program": "dft", "known_error": "In our tests on 54 crystals with direct gaps over 1.2 eV, it missed the refractive index measured below the gap by 3% on average, while Abbe numbers were about a quarter too high, and absorption near the edge was often only half the measured."}, "notes": ["The onsets share the error of HSE06's gap. In our tests on 19 crystals other than halides to which it gave over 6 eV, HSE06 missed the measured gap, mostly an edge of absorption, by 0.65 eV on average, and was usually too narrow.", "The remaining notes are on the crystal's structure and ground state.", "The gap in r²SCAN is typically 20 to 30% too narrow, by our tests."], "values": {"refractive_index_at_long_wavelengths": 1.7, "electronic_permittivity": 2.9, "refractive_index_at_589_nm": 1.72, "refractive_index_at_589_nm_by_polarisation": {"at 18° from b": 1.7, "at 46° from a": 1.72, "at 44° from c": 1.73}, "birefringence_at_long_wavelengths": 0.024, "birefringence_at_589_nm": 0.025, "abbe_number": 71, "onset_of_direct_absorption_at_1_per_μm_eV": 7.01, "onset_above_band_gap_eV": 0.71, "onset_of_direct_absorption_at_10_per_μm_eV": 7.66, "direct_absorption_at_589_nm_per_μm": 0, "efficiency_of_an_ideal_solar_cell_0.5_μm_thick_by_direct_absorption_percent": 0.0}, "structure": {"cell": {"a": 5.106, "b": 7.651, "c": 8.637, "alpha": 77.39, "beta": 77.34, "gamma": 88.25}, "sites": [["Ba", "1a", 0, 0, 0], ["Ba", "2i", 0.1184, 0.5788, 0.7408], ["Ge", "2i", 0.2714, 0.1697, 0.558], ["B", "2i", 0.3086, 0.756, 0.2949], ["B", "2i", 0.4605, 0.3044, 0.9729], ["B", "2i", 0.4701, 0.0918, 0.2463], ["O", "2i", 0.0169, 0.7177, 0.3713], ["O", "2i", 0.1945, 0.3222, 0.9956], ["O", "2i", 0.2676, 0.1766, 0.3556], ["O", "2i", 0.29, 0.9556, 0.6784], ["O", "2i", 0.3662, 0.9393, 0.2035], ["O", "2i", 0.3707, 0.6334, 0.1806], ["O", "2i", 0.4128, 0.775, 0.9028], ["O", "2i", 0.4591, 0.7033, 0.4265]], "relaxed_in": "r²SCAN", "starting_structure": "a measured one from the Crystallography Open Database"}, "ground_state": {"method": "r²SCAN", "program": "dft", "energy_above_hull_meV_per_atom": 0, "magnetic_order": "none"}, "notes_on_the_results": {"notes": ["Every transition is moved up by 1.22 eV, which makes the least direct gap 6.41 eV, as in HSE06. The band gap in HSE06 is 6.30 eV, and without phonons nothing is absorbed between the two.", "The transition across r²SCAN's least direct gap, at Γ, is weak: its Kane energy 2|p|²/m is 0.26 eV, as a mean over polarisations. The first transition at that point whose mean Kane energy is 1 eV or more lies 1.05 eV higher.", "Direct absorption that is under 1 per μm, but can still matter in a thick piece, begins at the least direct gap of 6.41 eV.", "Some polarisation reaches 1 per μm at 6.55 eV, and at 7.33 eV all of them do, a spread of 0.78 eV.", "Up to 13 eV, the mean ε₂, smoothed, has a peak of 3.2 at 12.0 eV."]}, "run_times": {"this_property": ["HSE06 single point with band energies (27 atoms, 16 k-points, bands at 1 k-point): 54 s on 16 vCPUs (AMD EPYC).", "r²SCAN single point with independent-particle optics, 2 runs (27 atoms, 54 k-points): 15 s (1 k-point for the optics, 63 empty bands) and 3.0 min (88 empty bands) on 16 vCPUs (AMD EPYC).", "Together these used 67 vCPU-minutes."]}}